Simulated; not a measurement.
{"formula": "Sr2PbSnO6", "space_group": "P2_1/c", "property": "electric field gradients and quadrupole couplings", "method": {"name": "r²SCAN", "program": "dft", "known_error": "In our tests on 74 crystals, 83 quadrupole couplings of various elements lay typically 10% from the measured ones, and within 25% four times in five, though small ones can be far off."}, "notes": ["The gradients are for atoms at rest. Vzz is the tensor's principal value of largest size. A coupling is the size of eQVzz/h, for the isotope's tabulated quadrupole moment Q (Stone, IAEA, INDC(NDS)-0833, 2021). A site's number counts its element's sites in the structure's order.", "Spin–orbit coupling is left out, which can move the gradients at and beside Pb and Sn. In our tests it moved some heavy elements' by next to nothing, and Bi's in Bi₂Se₃ by over half.", "We haven't compared a gradient at Pb with measurement, so the known error doesn't cover it.", "The remaining notes are on the crystal's structure and ground state.", "The gap of an oxide of Zn, Cd, In or tetravalent Sn in r²SCAN is often half the real one."], "structure": {"cell": {"a": 5.8, "b": 5.871, "c": 10.058, "beta": 125.13}, "sites": [["Sr", "4e", 0.2596, 0.0406, 0.7502], ["Pb", "2a", 0, 0, 0], ["Sn", "2d", 0.5, 0, 0.5], ["O", "4e", 0.173, 0.0255, 0.2566], ["O", "4e", 0.2576, 0.7031, 0.0433], ["O", "4e", 0.3443, 0.2155, 0.0451]], "relaxed_in": "r²SCAN", "starting_structure": "a calculated one from the Alexandria database"}, "values": {"sites": {"Sr": {"Vzz_1e21_V_per_m2": -5.16, "asymmetry": 0.35, "isotope": "87Sr", "quadrupole_coupling_size_MHz": 38.1, "highest_NQR_line_MHz": 6.28}, "Pb": {"Vzz_1e21_V_per_m2": 2.85, "asymmetry": 0.75}, "Sn": {"Vzz_1e21_V_per_m2": 1.02, "asymmetry": 0.75}, "O1": {"Vzz_1e21_V_per_m2": 10.7, "asymmetry": 0.16, "Vzz_axis": "towards a neighbouring Pb", "isotope": "17O", "quadrupole_coupling_size_MHz": 6.62, "highest_NQR_line_MHz": 1.97}, "O2": {"Vzz_1e21_V_per_m2": 10.7, "asymmetry": 0.05, "Vzz_axis": "towards a neighbouring Pb", "isotope": "17O", "quadrupole_coupling_size_MHz": 6.61, "highest_NQR_line_MHz": 1.98}, "O3": {"Vzz_1e21_V_per_m2": 10.5, "asymmetry": 0.06, "Vzz_axis": "towards a neighbouring Pb", "isotope": "17O", "quadrupole_coupling_size_MHz": 6.51, "highest_NQR_line_MHz": 1.95}}}, "ground_state": {"method": "r²SCAN", "program": "dft", "energy_above_hull_meV_per_atom": 8, "magnetic_order": "none"}, "notes_on_the_results": {"notes": ["By Löwdin's projections, O1's p orbital along the axis of Vzz holds 1.50 electrons, and the two across it 1.77 each on average; O2's p orbital along the axis of Vzz holds 1.50 electrons, and the two across it 1.77 each on average; O3's p orbital along the axis of Vzz holds 1.50 electrons, and the two across it 1.77 each on average. These counts move charge from anions to cations, so they compare only between sites with like neighbours, and to about 0.03 electron. In our tests such counts followed large changes of a gradient, but not always those of about 10%."]}, "run_times": {"this_property": ["r²SCAN single point with electric field gradients (20 atoms, 150 k-points): 6 s on 16 vCPUs (AMD EPYC).", "r²SCAN single point (20 atoms, 150 k-points): 17 s on 16 vCPUs (Intel Xeon).", "Together these used 6.1 vCPU-minutes."]}}